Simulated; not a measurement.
{"formula": "Sb2S3", "space_group": "P2_1/c", "property": "Seebeck coefficient against doping and temperature", "of": {"carriers": "holes"}, "method": {"name": "Boltzmann equation at a constant relaxation time, on HSE06's bands with spin–orbit coupling, as our own script fitted them to its levels and r²SCAN's", "program": "The DFT code and BoltzTraP2 26.3.1", "known_error": "In our only tests with gaps over 1 eV in r²SCAN, on three oxides and TiCoSb, whose gaps reach 2.2 eV, it fell short of all 14 measured coefficients, typically by a third. Our checks add no k-points between the lines that a note describes, so a value can occasionally be off by several times what they show, above all where many bands cross near an edge, as in a supercell."}, "notes": ["Each mass is that of one parabolic band with as many holes and the same conductivity or Seebeck coefficient.", "The values without an axis are for grains of all orientations side by side. In so low a symmetry the axes are the conductivity's principal ones, which are found anew at each doping and temperature.", "While one sign of carrier conducts, the coefficient depends on how the relaxation time changes with energy, and not on its length. The second set of values has scattering in proportion to the density of states, which in doped crystals missed measurements by more, nearly always falling short, and sometimes had the wrong sign.", "The highest power factor is sought among the dopings of 10¹⁷ to 10²¹ per cm³ that give the coefficient the carriers' own sign, and leave the Fermi level within 0.5 eV of the gap.", "Doping only moves the Fermi level in the static crystal's bands, which is crude at 10²¹ per cm³. Phonon drag and polarons are left out, and whether the crystal can be so doped or so heated isn't calculated.", "The remaining notes are on the crystal's structure and ground state.", "The gap in r²SCAN+rVV10 is typically 20 to 30% too narrow, by our tests."], "caution": "The crystal's structure or ground state is in some doubt; see the notes after the results.", "values": {"net_doping_per_cm3": [1e+18, 1e+19, 1e+20, 1e+21], "seebeck_coefficient_microvolt_per_K": {"300 K": [587, 390, 207, 75], "600 K": [695, 497, 303, 128], "900 K": [748, 550, 353, 165]}, "seebeck_coefficient_with_scattering_by_density_of_states_microvolt_per_K": {"300 K": [509, 312, 128, 15], "600 K": [613, 415, 222, 61], "900 K": [677, 479, 283, 105]}, "seebeck_coefficient_by_axis_microvolt_per_K": {"best conducting": {"300 K": [579, 382, 199, 68], "600 K": [687, 489, 295, 123], "900 K": [742, 544, 347, 161]}, "second": {"300 K": [598, 401, 219, 84], "600 K": [705, 507, 311, 131], "900 K": [749, 551, 353, 160]}, "third": {"300 K": [601, 404, 219, 81], "600 K": [709, 511, 316, 139], "900 K": [766, 568, 371, 185]}}, "conductivity_over_relaxation_time_1e18_per_ohm_m_s": {"300 K": [0.028, 0.28, 2.6, 19], "600 K": [0.02, 0.2, 1.9, 15], "900 K": [0.015, 0.15, 1.4, 12]}, "conductivity_over_relaxation_time_by_axis_1e18_per_ohm_m_s": {"best conducting": {"300 K": [0.052, 0.51, 4.8, 31], "600 K": [0.034, 0.34, 3.2, 24], "900 K": [0.024, 0.24, 2.4, 20]}, "second": {"300 K": [0.02, 0.2, 1.9, 16], "600 K": [0.015, 0.15, 1.5, 12], "900 K": [0.012, 0.12, 1.1, 9.8]}, "third": {"300 K": [0.012, 0.12, 1.2, 9.3], "600 K": [0.0098, 0.098, 0.96, 7.8], "900 K": [0.0078, 0.078, 0.77, 6.7]}}, "fermi_level_below_the_valence_band_top_eV": {"300 K": [-0.11, -0.05, 0.02, 0.13], "600 K": [-0.29, -0.17, -0.05, 0.1], "900 K": [-0.5, -0.32, -0.14, 0.06]}, "conductivity_mass_in_electron_masses": {"300 K": [1.0, 1.0, 1.1, 1.5], "600 K": [1.4, 1.4, 1.5, 1.9], "900 K": [1.9, 1.9, 2.0, 2.3]}, "seebeck_mass_in_electron_masses": {"300 K": [2.1, 2.1, 2.2, 2.6], "600 K": [2.4, 2.4, 2.4, 2.5], "900 K": [2.4, 2.4, 2.4, 2.3]}, "highest_power_factor_over_relaxation_time_1e10_W_per_m_K2_s": {"300 K": 14, "600 K": 27, "900 K": 33}, "doping_at_that_power_factor_per_cm3": {"300 K": 4e+20, "600 K": 6e+20, "900 K": 8e+20}, "seebeck_coefficient_at_that_power_factor_microvolt_per_K": {"300 K": 128, "600 K": 169, "900 K": 183}, "gap_of_these_bands_eV": 2.19}, "structure": {"cell": {"a": 4.248, "b": 9.823, "c": 13.172, "beta": 108.32}, "sites": [["Sb", "4e", 0.1125, 0.1781, 0.4885], ["Sb", "4e", 0.3911, 0.1751, 0.7625], ["S", "4e", 0.0843, 0.6071, 0.6017], ["S", "4e", 0.3576, 0.1018, 0.348], ["S", "4e", 0.4101, 0.7072, 0.3767]], "relaxed_in": "r²SCAN+rVV10", "starting_structure": "a calculated one from the Open Quantum Materials Database"}, "ground_state": {"method": "r²SCAN+rVV10", "program": "dft", "energy_above_hull_meV_per_atom": 34, "magnetic_order": "none"}, "notes_on_the_results": {"notes": ["The bands are r²SCAN's, corrected by a fit to HSE06's own levels at 36 k-points. Near the edges the fit misses a point that is left out of it by about 5 meV, on average.", "The bands have a gap of 2.19 eV, against a gap of 1.76 eV in r²SCAN with spin–orbit coupling.", "The sums count the calculated bands' states within 1.2 eV of the band edges, with BoltzTraP2's limit on the Fermi function's argument (fd._FD_XMAX) set to 60. For the second set, our script finds the mean squared velocity at each energy in bins of 0.005 meV, on up to eight randomly shifted k-meshes.", "BoltzTraP2 interpolated the bands from 1,411 k-points that symmetry leaves distinct, and misses further points near the edges by about 1 meV. The crystal's lattice planes lie up to 12.5 Å apart, so each k-point near a band edge was put on a line of 16 across the zone, at right angles to those planes. As a check, the sums were repeated with lines of half as many, and with a Fourier series that is smoother from one line to the next, each time with other random shifts. That changes the given tables of Seebeck coefficients and conductivities by 2% or less, with a coefficient's size taken as at least 86 μV/K and at most 500.", "The remaining notes are on the crystal's structure and ground state.", "The crystal lies 34 meV per atom above another structure of this formula, one from the Materials Project in space group Pnma, whose strongest bonds, judged by their lengths, form chains."]}, "run_times": {"this_property": ["r²SCAN single point (20 atoms, 20 k-points): 14 s on 4 vCPUs (AMD EPYC).", "r²SCAN single point (20 atoms, 84 k-points): 14 s on 16 vCPUs (AMD EPYC).", "r²SCAN single point with band energies, 3 runs (20 atoms, 20 k-points): from 7 s (bands at 17 k-points) to 15 s (bands at 71 k-points) on 16 vCPUs (AMD EPYC), summing to 30 s.", "r²SCAN+SOC single point with band energies, 9 runs (20 atoms, 20 k-points): from 13 s (bands at 2 k-points) to 64 s (bands at 60 k-points) on 16 vCPUs (AMD EPYC), summing to 6.0 min.", "Gaussian-process model of a hybrid's correction to the bands, 3 runs: 3 s each on 4 vCPUs (Intel Xeon), summing to 9 s.", "HSE06+SOC single point with band energies, 3 runs (20 atoms, 8 k-points, light settings): from 2.0 min to 4.0 min (both of those: bands at 9 k-points) on 32 vCPUs, summing to 8.1 min.", "r²SCAN+SOC single point with band energies, 15 runs (20 atoms, 20 k-points): from 61 s to 3.1 min (both of those: bands at 74 k-points) on 16 vCPUs (Intel Xeon), summing to 26 min.", "BoltzTraP2, band interpolation and Boltzmann transport, 3 runs (20 atoms, 18 bands): from 16 s (711 irreducible k-points) to 32 s (1,411 irreducible k-points) on 4 vCPUs (AMD EPYC), summing to 71 s.", "Together these used 13 vCPU-hours."]}}